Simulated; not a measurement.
{"formula": "BaLaScO4", "space_group": "I4mm", "property": "relaxed structure and formation energy", "method": {"name": "r²SCAN", "program": "dft", "known_error": "On oxides and halides in our tests, it missed measured formation enthalpies by 0.07 eV per atom and volumes by 1% on average. Its competing phases and elements may have used any of our builds. Put on one zero, their energies agreed within 0.13 meV per atom in nine of ten, but about one magnetic run in fifty ended in another state."}, "notes": ["A learned potential took the relaxation's first steps, and DFT finished it. No distortion of lower symmetry was looked for, except any that an order of spins or orbitals brings, so the crystal may be unstable against one.", "The hull is built from a list of measured and predicted phases of these elements, in the same method. Most of those were relaxed by a learned potential and then loosely by DFT, which in a few left the potential's cell as it was.", "In our tests the cohesive energies of 22 transition metals missed by 0.4 eV per atom on average, and a compound carries its elements' errors in proportion.", "A label such as O1 counts that element's sites, in the structure's order.", "Our list of phases has no other structure of this formula, so none was compared.", "The gap in r²SCAN is typically 20 to 30% too narrow, by our tests."], "values": {"formation_energy_eV_per_atom": -3.511, "energy_above_hull_meV_per_atom": 47, "cohesive_energy_eV_per_atom": 6.56, "band_gap_eV": 3.38, "gap_is_direct": false, "least_direct_gap_eV": 3.54, "density_g_per_cm3": 5.96, "volume_Å3_per_atom": 15.34, "magnetic_order": "none", "dimensions_of_bonding": 3, "is_polar": true, "nearest_neighbours_Å": {"Sc–O": 2.05, "La–O": 2.37, "Ba–O": 2.46}, "neighbours": {"Ba": "9 O (1 at 2.46, 4 at 2.89 and 4 at 2.91 Å)", "La": "9 O (1 at 2.37, 4 at 2.62 and 4 at 2.90 Å)", "Sc": "6 O (4 at 2.05, 1 at 2.12 and 1 at 2.27 Å) [ScO₆ octahedron, uneven bonds, angles 85 to 95°]", "O1": "1 Sc at 2.27 Å, 1 La at 2.37 Å and 4 Ba at 2.91 Å", "O2": "1 Sc at 2.12 Å, 1 Ba at 2.46 Å and 4 La at 2.90 Å", "O3": "2 Sc at 2.05 Å (171° apart), 2 La at 2.62 Å and 2 Ba at 2.89 Å"}, "shortest_distances_of_other_pairs_Å": {"La–Sc": 3.41, "Ba–Sc": 3.44, "Ba–La": 3.69}, "lowest_mixture_of_other_formulas": [{"formula": "BaLa2Sc2O7", "space_group": "P4_2/mnm", "share_of_atoms": 0.857, "formation_energy_eV_per_atom": -3.69, "structure_is_from": "the Materials Project"}, {"formula": "BaO", "space_group": "Fm-3m", "share_of_atoms": 0.143, "formation_energy_eV_per_atom": -2.759, "structure_is_from": "the Materials Project"}], "energy_above_that_mixture_meV_per_atom": 47}, "structure": {"cell": {"a": 4.08, "c": 12.904}, "sites": [["Ba", "2a", 0, 0, 0], ["La", "2a", 0, 0, 0.2857], ["Sc", "2a", 0, 0, 0.6454], ["O", "2a", 0, 0, 0.4697], ["O", "2a", 0, 0, 0.8097], ["O", "4b", 0, 0.5, 0.1585]], "relaxed_in": "r²SCAN", "before_relaxation": {"source": "a calculated one from the Alexandria database", "space_group": "I4mm", "cell": {"a": 4.117, "c": 13.001}, "sites": [["Ba", "2a", 0, 0, 0], ["La", "2a", 0, 0, 0.2857], ["Sc", "2a", 0, 0, 0.6472], ["O", "2a", 0, 0, 0.4665], ["O", "2a", 0, 0, 0.809], ["O", "4b", 0, 0.5, 0.1583]]}}, "notes_on_the_results": {"notes": ["Through its 9 O, Ba shares faces with 4 Ba, 1 La and 4 Sc, edges with 4 La, and corners with 4 Ba, 4 La and 1 Sc. Through its 9 O, La shares faces with 1 Ba, 4 La and 4 Sc, edges with 4 Ba, and corners with 4 Ba, 4 La and 1 Sc. Through its 6 O, Sc shares faces with 4 Ba and 4 La, and corners with 1 Ba, 1 La and 4 Sc (Sc–O–Sc 171°).", "The formation energy is relative to bcc Ba, double hcp La, hcp Sc (ferromagnetic in r²SCAN, unlike the real metal; the moments lower that metal by about 40 meV per Sc atom) and O₂ molecules.", "No moments survive from a start with parallel spins.", "The band gap is indirect, from a point near k = (0.23, 0, 0) to the zone-boundary point k = (0, 0, 1). The least direct gap lies at the zone-boundary point k = (0, 0, 1). Here k is in the reciprocal axes of the conventional cell."]}, "run_times": {"relaxation_and_ground_state": ["The learned potential PET-MAD, first guess at the structure, which DFT may not use (7 atoms): 17 s on 4 vCPUs (AMD EPYC).", "r²SCAN single point, 2 runs (7 atoms): 10 s (100 k-points, spin-polarised) and 16 s (400 k-points) on 4 vCPUs (AMD EPYC).", "r²SCAN relaxation (7 atoms, 100 k-points, 6 steps): 11 s on 4 vCPUs (AMD EPYC).", "r²SCAN single point with band energies, 2 runs (7 atoms, 100 k-points): 8 s (bands at 17 k-points) and 11 s (bands at 61 k-points) on 4 vCPUs (AMD EPYC).", "Together these used 4.9 vCPU-minutes."]}}